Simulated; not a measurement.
{"material": "amorphous Si₀.₉Sn₀.₁O₂ on GaN", "family": "amorphous insulators on GaN and silicon carbide", "design": {"channel": "GaN", "host": "Si", "guest": "Sn", "share": 0.1, "nitrogen": 0}, "what": "one periodic stack of amorphous Si₀.₉Sn₀.₁O₂ and GaN(0001), with two interfaces", "formula": "Ga120Sn4H18N120O89Si36", "method": "Quenched from the melt with the learned potential PET-MAD, and partly relaxed in r²SCAN with the channel's inner planes held. The barriers use this stack's line-up, HSE06 edges for the channel, and dielectric-dependent PBE0 edges for the vibrating glass. The channel is two mirrored halves, whose backs are capped with hydrogen and face each other across a gap.", "check_against_measurements": {"summary": "Barriers for holes were compared with 18 photoemission values from three groups, mostly of simple oxides on GaN. A change of insulator within one group's values was 0.63 eV off, against 1.03 eV for predicting no change, but among the metal oxides alone it was hardly better than predicting no change. Barriers for electrons failed the same check (1.6 eV off, no better than no change), and oxynitrides, the interface's own dipole and the other properties are unchecked.", "properties": {"barrier for holes": {"bar": "missed, with an error in a change of 0.63 eV, where 0.5 was allowed and predicting no change gives 1.03", "least_change_taken_as_resolved": "0.65 eV"}}, "failed": {"barrier for electrons": "an error in a change of 1.63 eV, against a bar of 0.50 and 1.60 for predicting no change"}}, "known_limit": "Against 12 measured cases on GaN and SiC, ten of this method's conduction edges were within about 0.8 eV, as often high as low. MgO's was about 3 eV too low, and that of an oxide of Al and Ti 1.5 eV too high. So a change in the barrier for electrons between insulators was no better than predicting none.", "caveats": ["By our own rule, a cell is partly crystallised if its cations' strongest Bragg peak is over half a perfect crystal's. Glassy ones have 0.15 to 0.4 of it, and some lie between.", "The hybrid's gaps of these glasses can miss those of real films by about 2 eV either way. Silica's is 9.9 eV against a measured 8.9 (Afanas'ev and Stesmans, 2000), and MgO's barriers on GaN are 2.3 eV for holes and 0.1 for electrons, against a measured 1.2 and 2.8 (Supardan and colleagues, 2019)."], "against_photoemission": "This very pair wasn't compared. In the check's SiO₂ on GaN, the barrier for holes is within 0.1 eV of the median of 2 series of measurements (whose values span 1.2 eV). This design may miss by another amount.", "quench_ps": 13.8, "partly_crystallised": false, "strongest_bragg_peak_of_the_cations": 0.252, "barriers_ev": {"electrons": null, "holes": null}, "r2scan_gap_at_one_k_point_ev": 0.105, "largest_force_left_ev_angstrom": 0.112, "structure_from_learned_potential": {"lattice_angstrom": [[9.567, 5.524, 0.0], [-9.567, 5.524, 0.0], [0.0, 0.0, 47.945]], "sites_fractional": [["Ga", 0.0005, 0.5042, 0.5862], ["Ga", 0.1629, 0.8369, 0.5841], ["Ga", 0.9998, 0.005, 0.5821], ["Ga", 0.1657, 0.3377, 0.5857], ["Ga", 0.3347, 0.6747, 0.5866], ["Ga", 0.333, 0.1701, 0.5869], ["Ga", 0.4967, 0.505, 0.5884], ["Ga", 0.6641, 0.8362, 0.5837], ["Ga", 0.4993, 0.0147, 0.586], ["Ga", 0.6746, 0.3287, 0.5877], ["Ga", 0.8311, 0.6698, 0.5861], ["Ga", 0.8347, 0.1745, 0.585], ["N", 0.1707, 0.6751, 0.5712], ["N", 0.3306, 0.0039, 0.5718], ["N", 0.1673, 0.1722, 0.5712], ["N", 0.3316, 0.5043, 0.5722], ["N", 0.5013, 0.846, 0.5723], ["N", 0.5048, 0.3375, 0.5754], ["N", 0.6626, 0.6667, 0.5721], ["N", 0.8347, 0.0074, 0.5712], ["N", 0.6677, 0.166, 0.5705], ["N", 0.8326, 0.5031, 0.5721], ["N", 0.9964, 0.837, 0.5706], ["N", 0.9998, 0.338, 0.5716], ["Ga", 0.1676, 0.6675, 0.5313], ["Ga", 0.3332, 0.0005, 0.5313], ["Ga", 0.1674, 0.1681, 0.531], ["Ga", 0.3334, 0.5008, 0.5319], ["Ga", 0.4995, 0.8353, 0.5316], ["Ga", 0.5015, 0.3346, 0.533], ["Ga", 0.6659, 0.6655, 0.5317], ["Ga", 0.8333, 0.0014, 0.5307], ["Ga", 0.6666, 0.1665, 0.5308], ["Ga", 0.8333, 0.5001, 0.5319], ["Ga", 0.9991, 0.8329, 0.5306], ["Ga", 0.0001, 0.3342, 0.5314], ["N", 0.0, 0.5, 0.5177], ["N", 0.1667, 0.8333, 0.5177], ["N", 0.0, 0.0, 0.5177], ["N", 0.1667, 0.3333, 0.5177], ["N", 0.3333, 0.6667, 0.5177], ["N", 0.3333, 0.1667, 0.5177], ["N", 0.5, 0.5, 0.5177], ["N", 0.6667, 0.8333, 0.5177], ["N", 0.5, 0.0, 0.5177], ["N", 0.6667, 0.3333, 0.5177], ["N", 0.8333, 0.6667, 0.5177], ["N", 0.8333, 0.1667, 0.5177], ["Ga", 0.0, 0.5, 0.4769], ["Ga", 0.1667, 0.8333, 0.4769], ["Ga", 0.0, 0.0, 0.4769], ["Ga", 0.1667, 0.3333, 0.4769], ["Ga", 0.3333, 0.6667, 0.4769], ["Ga", 0.3333, 0.1667, 0.4769], ["Ga", 0.5, 0.5, 0.4769], ["Ga", 0.6667, 0.8333, 0.4769], ["Ga", 0.5, 0.0, 0.4769], ["Ga", 0.6667, 0.3333, 0.4769], ["Ga", 0.8333, 0.6667, 0.4769], ["Ga", 0.8333, 0.1667, 0.4769], ["N", 0.1667, 0.6667, 0.4635], ["N", 0.3333, 1.0, 0.4635], ["N", 0.1667, 0.1667, 0.4635], ["N", 0.3333, 0.5, 0.4635], ["N", 0.5, 0.8333, 0.4635], ["N", 0.5, 0.3333, 0.4635], ["N", 0.6667, 0.6667, 0.4635], ["N", 0.8333, 1.0, 0.4635], ["N", 0.6667, 0.1667, 0.4635], ["N", 0.8333, 0.5, 0.4635], ["N", 0.0, 0.8333, 0.4635], ["N", 1.0, 0.3333, 0.4635], ["Ga", 0.1667, 0.6667, 0.4227], ["Ga", 0.3333, 1.0, 0.4227], ["Ga", 0.1667, 0.1667, 0.4227], ["Ga", 0.3333, 0.5, 0.4227], ["Ga", 0.5, 0.8333, 0.4227], ["Ga", 0.5, 0.3333, 0.4227], ["Ga", 0.6667, 0.6667, 0.4227], ["Ga", 0.8333, 1.0, 0.4227], ["Ga", 0.6667, 0.1667, 0.4227], ["Ga", 0.8333, 0.5, 0.4227], ["Ga", 0.0, 0.8333, 0.4227], ["Ga", 1.0, 0.3333, 0.4227], ["N", 0.0, 0.5, 0.4093], ["N", 0.1667, 0.8333, 0.4093], ["N", 0.0, 0.0, 0.4093], ["N", 0.1667, 0.3333, 0.4093], ["N", 0.3333, 0.6667, 0.4093], ["N", 0.3333, 0.1667, 0.4093], ["N", 0.5, 0.5, 0.4093], ["N", 0.6667, 0.8333, 0.4093], ["N", 0.5, 0.0, 0.4093], ["N", 0.6667, 0.3333, 0.4093], ["N", 0.8333, 0.6667, 0.4093], ["N", 0.8333, 0.1667, 0.4093], ["Ga", 0.0, 0.5, 0.3685], ["Ga", 0.1667, 0.8333, 0.3685], ["Ga", 0.0, 0.0, 0.3685], ["Ga", 0.1667, 0.3333, 0.3685], ["Ga", 0.3333, 0.6667, 0.3685], ["Ga", 0.3333, 0.1667, 0.3685], ["Ga", 0.5, 0.5, 0.3685], ["Ga", 0.6667, 0.8333, 0.3685], ["Ga", 0.5, 0.0, 0.3685], ["Ga", 0.6667, 0.3333, 0.3685], ["Ga", 0.8333, 0.6667, 0.3685], ["Ga", 0.8333, 0.1667, 0.3685], ["N", 0.1667, 0.6667, 0.3552], ["N", 0.3333, 1.0, 0.3552], ["N", 0.1667, 0.1667, 0.3552], ["N", 0.3333, 0.5, 0.3552], ["N", 0.5, 0.8333, 0.3552], ["N", 0.5, 0.3333, 0.3552], ["N", 0.6667, 0.6667, 0.3552], ["N", 0.8333, 1.0, 0.3552], ["N", 0.6667, 0.1667, 0.3552], ["N", 0.8333, 0.5, 0.3552], ["N", 0.0, 0.8333, 0.3552], ["N", 1.0, 0.3333, 0.3552], ["H", 0.3333, 1.0, 0.3339], ["H", 0.1667, 0.1667, 0.3339], ["H", 0.3333, 0.5, 0.3339], ["H", 0.5, 0.8333, 0.3339], ["H", 0.6667, 0.6667, 0.3339], ["H", 0.6667, 0.1667, 0.3339], ["H", 0.8333, 0.5, 0.3339], ["H", 0.0, 0.8333, 0.3339], ["H", 1.0, 0.3333, 0.3339], ["Ga", 0.0035, 0.5013, 0.0007], ["Ga", 0.1722, 0.8464, 0.0007], ["Ga", 0.0012, 0.9967, 0.999], ["Ga", 0.1632, 0.3288, 0.9998], ["Ga", 0.3342, 0.6724, 0.9977], ["Ga", 0.3368, 0.1641, 0.9996], ["Ga", 0.5013, 0.5046, 0.0054], ["Ga", 0.6579, 0.827, 0.9987], ["Ga", 0.509, 0.0029, 0.0023], ["Ga", 0.6732, 0.3388, 0.0003], ["Ga", 0.8365, 0.6707, 0.0002], ["Ga", 0.8361, 0.1682, 0.9978], ["N", 0.1686, 0.6755, 0.013], ["N", 0.3444, 0.0058, 0.0146], ["N", 0.1694, 0.1627, 0.0132], ["N", 0.3308, 0.5004, 0.0119], ["N", 0.4975, 0.8305, 0.0145], ["N", 0.5003, 0.3351, 0.0131], ["N", 0.6684, 0.6669, 0.0144], ["N", 0.8296, 0.995, 0.0116], ["N", 0.6757, 0.1745, 0.0138], ["N", 0.8376, 0.5055, 0.0133], ["N", 0.0015, 0.8353, 0.0142], ["N", 0.001, 0.332, 0.0142], ["Ga", 0.1672, 0.6683, 0.0536], ["Ga", 0.3348, 0.0005, 0.0546], ["Ga", 0.1668, 0.1655, 0.0538], ["Ga", 0.3313, 0.5003, 0.054], ["Ga", 0.4994, 0.8322, 0.0543], ["Ga", 0.4999, 0.3322, 0.0544], ["Ga", 0.6683, 0.6683, 0.0548], ["Ga", 0.8326, 0.9994, 0.0529], ["Ga", 0.669, 0.1681, 0.0541], ["Ga", 0.8345, 0.5012, 0.0539], ["Ga", 0.0005, 0.834, 0.0543], ["Ga", 0.9994, 0.3324, 0.0541], ["N", 0.0, 0.5, 0.0675], ["N", 0.1667, 0.8333, 0.0675], ["N", 0.0, 0.0, 0.0675], ["N", 0.1667, 0.3333, 0.0675], ["N", 0.3333, 0.6667, 0.0675], ["N", 0.3333, 0.1667, 0.0675], ["N", 0.5, 0.5, 0.0675], ["N", 0.6667, 0.8333, 0.0675], ["N", 0.5, 0.0, 0.0675], ["N", 0.6667, 0.3333, 0.0675], ["N", 0.8333, 0.6667, 0.0675], ["N", 0.8333, 0.1667, 0.0675], ["Ga", 0.0, 0.5, 0.1083], ["Ga", 0.1667, 0.8333, 0.1083], ["Ga", 0.0, 0.0, 0.1083], ["Ga", 0.1667, 0.3333, 0.1083], ["Ga", 0.3333, 0.6667, 0.1083], ["Ga", 0.3333, 0.1667, 0.1083], ["Ga", 0.5, 0.5, 0.1083], ["Ga", 0.6667, 0.8333, 0.1083], ["Ga", 0.5, 0.0, 0.1083], ["Ga", 0.6667, 0.3333, 0.1083], ["Ga", 0.8333, 0.6667, 0.1083], ["Ga", 0.8333, 0.1667, 0.1083], ["N", 0.1667, 0.6667, 0.1217], ["N", 0.3333, 1.0, 0.1217], ["N", 0.1667, 0.1667, 0.1217], ["N", 0.3333, 0.5, 0.1217], ["N", 0.5, 0.8333, 0.1217], ["N", 0.5, 0.3333, 0.1217], ["N", 0.6667, 0.6667, 0.1217], ["N", 0.8333, 1.0, 0.1217], ["N", 0.6667, 0.1667, 0.1217], ["N", 0.8333, 0.5, 0.1217], ["N", 0.0, 0.8333, 0.1217], ["N", 1.0, 0.3333, 0.1217], ["Ga", 0.1667, 0.6667, 0.1625], ["Ga", 0.3333, 1.0, 0.1625], ["Ga", 0.1667, 0.1667, 0.1625], ["Ga", 0.3333, 0.5, 0.1625], ["Ga", 0.5, 0.8333, 0.1625], ["Ga", 0.5, 0.3333, 0.1625], ["Ga", 0.6667, 0.6667, 0.1625], ["Ga", 0.8333, 1.0, 0.1625], ["Ga", 0.6667, 0.1667, 0.1625], ["Ga", 0.8333, 0.5, 0.1625], ["Ga", 0.0, 0.8333, 0.1625], ["Ga", 1.0, 0.3333, 0.1625], ["N", 0.0, 0.5, 0.1759], ["N", 0.1667, 0.8333, 0.1759], ["N", 0.0, 0.0, 0.1759], ["N", 0.1667, 0.3333, 0.1759], ["N", 0.3333, 0.6667, 0.1759], ["N", 0.3333, 0.1667, 0.1759], ["N", 0.5, 0.5, 0.1759], ["N", 0.6667, 0.8333, 0.1759], ["N", 0.5, 0.0, 0.1759], ["N", 0.6667, 0.3333, 0.1759], ["N", 0.8333, 0.6667, 0.1759], ["N", 0.8333, 0.1667, 0.1759], ["Ga", 0.0, 0.5, 0.2167], ["Ga", 0.1667, 0.8333, 0.2167], ["Ga", 0.0, 0.0, 0.2167], ["Ga", 0.1667, 0.3333, 0.2167], ["Ga", 0.3333, 0.6667, 0.2167], ["Ga", 0.3333, 0.1667, 0.2167], ["Ga", 0.5, 0.5, 0.2167], ["Ga", 0.6667, 0.8333, 0.2167], ["Ga", 0.5, 0.0, 0.2167], ["Ga", 0.6667, 0.3333, 0.2167], ["Ga", 0.8333, 0.6667, 0.2167], ["Ga", 0.8333, 0.1667, 0.2167], ["N", 0.1667, 0.6667, 0.23], ["N", 0.3333, 1.0, 0.23], ["N", 0.1667, 0.1667, 0.23], ["N", 0.3333, 0.5, 0.23], ["N", 0.5, 0.8333, 0.23], ["N", 0.5, 0.3333, 0.23], ["N", 0.6667, 0.6667, 0.23], ["N", 0.8333, 1.0, 0.23], ["N", 0.6667, 0.1667, 0.23], ["N", 0.8333, 0.5, 0.23], ["N", 0.0, 0.8333, 0.23], ["N", 1.0, 0.3333, 0.23], ["H", 0.3333, 1.0, 0.2513], ["H", 0.1667, 0.1667, 0.2513], ["H", 0.3333, 0.5, 0.2513], ["H", 0.5, 0.8333, 0.2513], ["H", 0.6667, 0.6667, 0.2513], ["H", 0.6667, 0.1667, 0.2513], ["H", 0.8333, 0.5, 0.2513], ["H", 0.0, 0.8333, 0.2513], ["H", 1.0, 0.3333, 0.2513], ["O", 0.1299, 0.7388, 0.6733], ["O", 0.5391, 0.4969, 0.8701], ["O", 0.5167, 0.1337, 0.6182], ["Si", 0.7721, 0.5448, 0.6921], ["O", 0.5236, 0.8206, 0.8304], ["O", 0.2684, 0.1432, 0.6227], ["O", 0.785, 0.9762, 0.8013], ["O", 0.2391, 0.8608, 0.8328], ["Si", 0.3076, 0.2939, 0.7996], ["O", 0.4427, 0.8282, 0.7333], ["O", 0.3511, 0.9514, 0.9323], ["O", 0.5679, 0.7332, 0.7664], ["Si", 0.4758, 0.4661, 0.9015], ["O", 0.0371, 0.1751, 0.9153], ["Si", 0.7132, 0.3119, 0.8179], ["O", 0.6483, 0.3975, 0.8338], ["O", 0.1365, 0.8637, 0.6219], ["O", 0.9686, 0.9967, 0.958], ["O", 0.3401, 0.3248, 0.7053], ["O", 0.1084, 0.7158, 0.9374], ["O", 0.9945, 0.9235, 0.8358], ["O", 0.5717, 0.7375, 0.966], ["O", 0.1252, 0.3126, 0.6223], ["O", 0.2278, 0.3603, 0.7822], ["O", 0.2231, 0.0982, 0.9204], ["Si", 0.567, 0.4851, 0.837], ["O", 0.267, 0.5156, 0.659], ["Si", 0.2451, 0.9021, 0.6762], ["O", 0.6782, 0.3697, 0.9631], ["O", 0.6532, 0.8044, 0.7142], ["O", 0.8395, 0.7231, 0.9644], ["Si", 0.3561, 0.1244, 0.7573], ["O", 0.0201, 0.4812, 0.9641], ["O", 0.7522, 0.8419, 0.9259], ["O", 0.3916, 0.9623, 0.6588], ["O", 0.167, 0.842, 0.8864], ["O", 0.6744, 0.1731, 0.6616], ["Si", 0.3212, 0.867, 0.7353], ["Si", 0.0955, 0.3491, 0.7644], ["O", 0.4481, 0.2011, 0.7301], ["Si", 0.8938, 0.2382, 0.8547], ["O", 0.0546, 0.466, 0.7747], ["O", 0.1699, 0.7248, 0.7387], ["Si", 0.8412, 0.0393, 0.7703], ["O", 0.9778, 0.1671, 0.8411], ["O", 0.5081, 0.6122, 0.9166], ["O", 0.8011, 0.3245, 0.6153], ["Si", 0.5162, 0.9985, 0.9347], ["O", 0.2037, 0.644, 0.8665], ["Si", 0.8799, 0.8384, 0.9408], ["O", 0.5412, 0.8777, 0.9212], ["O", 0.0161, 0.8389, 0.7278], ["Si", 0.8313, 0.9704, 0.637], ["O", 0.9907, 0.9994, 0.6264], ["Si", 0.0486, 0.7377, 0.908], ["O", 0.3009, 0.9402, 0.7081], ["O", 0.4679, 0.2163, 0.6727], ["Sn", 0.0679, 0.818, 0.8113], ["Si", 0.0033, 0.1641, 0.9483], ["O", 0.7048, 0.9995, 0.7511], ["O", 0.1904, 0.1622, 0.8169], ["Si", 0.0723, 0.0916, 0.8408], ["O", 0.7654, 0.6861, 0.6859], ["Si", 0.2588, 0.8132, 0.8635], ["O", 0.9642, 0.3487, 0.6587], ["Si", 0.9471, 0.5173, 0.7866], ["O", 0.151, 0.1302, 0.8708], ["Si", 0.1725, 0.2664, 0.7075], ["O", 0.4111, 0.1862, 0.9591], ["O", 0.5442, 0.3874, 0.9194], ["Si", 0.4184, 0.6069, 0.6428], ["Si", 0.591, 0.8409, 0.7408], ["O", 0.8511, 0.6787, 0.6234], ["Si", 0.1817, 0.1944, 0.9014], ["O", 0.8698, 0.167, 0.9603], ["O", 0.3084, 0.355, 0.9014], ["O", 0.7101, 0.8472, 0.62], ["O", 0.8954, 0.5774, 0.7149], ["O", 0.398, 0.7112, 0.6222], ["Si", 0.5854, 0.7643, 0.9324], ["O", 0.7848, 0.3876, 0.7885], ["O", 0.2939, 0.6608, 0.9609], ["Si", 0.5655, 0.2835, 0.9398], ["O", 0.9171, 0.9559, 0.7587], ["Si", 0.5114, 0.1236, 0.6524], ["O", 0.9453, 0.6349, 0.766], ["O", 0.7996, 0.9271, 0.6694], ["O", 0.56, 0.0085, 0.9668], ["O", 0.9525, 0.203, 0.7712], ["O", 0.5366, 0.6927, 0.6668], ["Si", 0.0798, 0.5239, 0.886], ["Si", 0.1459, 0.5927, 0.9448], ["Sn", 0.9854, 0.6446, 0.6436], ["O", 0.0772, 0.1021, 0.7157], ["O", 0.0699, 0.5617, 0.6211], ["O", 0.9717, 0.5831, 0.8932], ["O", 0.6627, 0.6397, 0.8233], ["Si", 0.0091, 0.6931, 0.7351], ["O", 0.4003, 0.2407, 0.7821], ["Si", 0.1433, 0.0045, 0.6353], ["O", 0.4216, 0.9218, 0.8715], ["Sn", 0.5758, 0.0051, 0.8449], ["O", 0.822, 0.4964, 0.6651], ["O", 0.9953, 0.6072, 0.8156], ["Sn", 0.6335, 0.7798, 0.8048], ["Si", 0.4681, 0.2924, 0.7019], ["O", 0.1395, 0.3534, 0.7317], ["O", 0.5926, 0.1473, 0.8178], ["O", 0.9638, 0.8167, 0.9158], ["O", 0.5869, 0.1643, 0.924], ["Si", 0.8173, 0.2522, 0.6433], ["O", 0.1832, 0.9638, 0.9703], ["O", 0.4167, 0.4107, 0.8212], ["Si", 0.6842, 0.7731, 0.6828], ["O", 0.6204, 0.4311, 0.7044], ["O", 0.8487, 0.3209, 0.8332], ["Si", 0.1228, 0.3708, 0.6525], ["O", 0.0002, 0.364, 0.8754], ["O", 0.164, 0.9897, 0.6682], ["Si", 0.0484, 0.9885, 0.739], ["O", 0.3655, 0.9816, 0.761], ["O", 0.1472, 0.2722, 0.9637], ["O", 0.8313, 0.118, 0.628], ["O", 0.1874, 0.0607, 0.758], ["O", 0.1516, 0.5215, 0.9156], ["O", 0.7477, 0.1118, 0.8675], ["O", 0.1182, 0.2661, 0.6768], ["Si", 0.2823, 0.0392, 0.9436], ["O", 0.4656, 0.5097, 0.6257]]}, "structure_after_r2scan": {"lattice_angstrom": [[9.567, 5.524, 0.0], [-9.567, 5.524, 0.0], [0.0, 0.0, 47.945]], "sites_fractional": [["Ga", 0.0021, 0.5041, 0.5857], ["Ga", 0.1623, 0.8345, 0.5843], ["Ga", 0.9997, 0.0036, 0.5822], ["Ga", 0.1645, 0.3358, 0.5856], ["Ga", 0.3362, 0.6731, 0.5862], ["Ga", 0.3311, 0.1667, 0.5869], ["Ga", 0.4957, 0.5021, 0.5882], ["Ga", 0.6645, 0.834, 0.5836], ["Ga", 0.4979, 0.011, 0.586], ["Ga", 0.6768, 0.329, 0.587], ["Ga", 0.8299, 0.6669, 0.5863], ["Ga", 0.8327, 0.1723, 0.5846], ["N", 0.1711, 0.6737, 0.5715], ["N", 0.3292, 0.0013, 0.5718], ["N", 0.1666, 0.1706, 0.5714], ["N", 0.3308, 0.502, 0.5722], ["N", 0.5017, 0.8437, 0.5723], ["N", 0.5039, 0.3344, 0.5757], ["N", 0.6622, 0.6641, 0.5721], ["N", 0.8346, 0.0057, 0.5714], ["N", 0.6656, 0.1639, 0.5703], ["N", 0.8336, 0.5017, 0.572], ["N", 0.9953, 0.8348, 0.5712], ["N", 0.9986, 0.3361, 0.5717], ["Ga", 0.1678, 0.6675, 0.5312], ["Ga", 0.333, 0.0001, 0.5313], ["Ga", 0.1674, 0.168, 0.531], ["Ga", 0.3331, 0.5003, 0.5318], ["Ga", 0.4997, 0.8352, 0.5316], ["Ga", 0.5012, 0.334, 0.5329], ["Ga", 0.6659, 0.6651, 0.5316], ["Ga", 0.8334, 0.0011, 0.5307], ["Ga", 0.6663, 0.1661, 0.5306], ["Ga", 0.8334, 0.5001, 0.5316], ["Ga", 0.9989, 0.8326, 0.5308], ["Ga", 0.0, 0.3339, 0.5312], ["N", 0.0, 0.5, 0.5177], ["N", 0.1667, 0.8333, 0.5177], ["N", 0.0, 0.0, 0.5177], ["N", 0.1667, 0.3333, 0.5177], ["N", 0.3333, 0.6667, 0.5177], ["N", 0.3333, 0.1667, 0.5177], ["N", 0.5, 0.5, 0.5177], ["N", 0.6667, 0.8333, 0.5177], ["N", 0.5, 0.0, 0.5177], ["N", 0.6667, 0.3333, 0.5177], ["N", 0.8333, 0.6667, 0.5177], ["N", 0.8333, 0.1667, 0.5177], ["Ga", 0.0, 0.5, 0.4769], ["Ga", 0.1667, 0.8333, 0.4769], ["Ga", 0.0, 0.0, 0.4769], ["Ga", 0.1667, 0.3333, 0.4769], ["Ga", 0.3333, 0.6667, 0.4769], ["Ga", 0.3333, 0.1667, 0.4769], ["Ga", 0.5, 0.5, 0.4769], ["Ga", 0.6667, 0.8333, 0.4769], ["Ga", 0.5, 0.0, 0.4769], ["Ga", 0.6667, 0.3333, 0.4769], ["Ga", 0.8333, 0.6667, 0.4769], ["Ga", 0.8333, 0.1667, 0.4769], ["N", 0.1667, 0.6667, 0.4635], ["N", 0.3333, 1.0, 0.4635], ["N", 0.1667, 0.1667, 0.4635], ["N", 0.3333, 0.5, 0.4635], ["N", 0.5, 0.8333, 0.4635], ["N", 0.5, 0.3333, 0.4635], ["N", 0.6667, 0.6667, 0.4635], ["N", 0.8333, 1.0, 0.4635], ["N", 0.6667, 0.1667, 0.4635], ["N", 0.8333, 0.5, 0.4635], ["N", 0.0, 0.8333, 0.4635], ["N", 1.0, 0.3333, 0.4635], ["Ga", 0.1667, 0.6667, 0.4227], ["Ga", 0.3333, 1.0, 0.4227], ["Ga", 0.1667, 0.1667, 0.4227], ["Ga", 0.3333, 0.5, 0.4227], ["Ga", 0.5, 0.8333, 0.4227], ["Ga", 0.5, 0.3333, 0.4227], ["Ga", 0.6667, 0.6667, 0.4227], ["Ga", 0.8333, 1.0, 0.4227], ["Ga", 0.6667, 0.1667, 0.4227], ["Ga", 0.8333, 0.5, 0.4227], ["Ga", 0.0, 0.8333, 0.4227], ["Ga", 1.0, 0.3333, 0.4227], ["N", 0.0, 0.5, 0.4093], ["N", 0.1667, 0.8333, 0.4093], ["N", 0.0, 0.0, 0.4093], ["N", 0.1667, 0.3333, 0.4093], ["N", 0.3333, 0.6667, 0.4093], ["N", 0.3333, 0.1667, 0.4093], ["N", 0.5, 0.5, 0.4093], ["N", 0.6667, 0.8333, 0.4093], ["N", 0.5, 0.0, 0.4093], ["N", 0.6667, 0.3333, 0.4093], ["N", 0.8333, 0.6667, 0.4093], ["N", 0.8333, 0.1667, 0.4093], ["Ga", 0.0, 0.5, 0.3685], ["Ga", 0.1667, 0.8333, 0.3685], ["Ga", 0.0, 0.0, 0.3685], ["Ga", 0.1667, 0.3333, 0.3685], ["Ga", 0.3333, 0.6667, 0.3685], ["Ga", 0.3333, 0.1667, 0.3685], ["Ga", 0.5, 0.5, 0.3685], ["Ga", 0.6667, 0.8333, 0.3685], ["Ga", 0.5, 0.0, 0.3685], ["Ga", 0.6667, 0.3333, 0.3685], ["Ga", 0.8333, 0.6667, 0.3685], ["Ga", 0.8333, 0.1667, 0.3685], ["N", 0.1667, 0.6667, 0.3552], ["N", 0.3333, 1.0, 0.3552], ["N", 0.1667, 0.1667, 0.3552], ["N", 0.3333, 0.5, 0.3552], ["N", 0.5, 0.8333, 0.3552], ["N", 0.5, 0.3333, 0.3552], ["N", 0.6667, 0.6667, 0.3552], ["N", 0.8333, 1.0, 0.3552], ["N", 0.6667, 0.1667, 0.3552], ["N", 0.8333, 0.5, 0.3552], ["N", 0.0, 0.8333, 0.3552], ["N", 1.0, 0.3333, 0.3552], ["H", 0.3333, 1.0, 0.3339], ["H", 0.1667, 0.1667, 0.3339], ["H", 0.3333, 0.5, 0.3339], ["H", 0.5, 0.8333, 0.3339], ["H", 0.6667, 0.6667, 0.3339], ["H", 0.6667, 0.1667, 0.3339], ["H", 0.8333, 0.5, 0.3339], ["H", 0.0, 0.8333, 0.3339], ["H", 1.0, 0.3333, 0.3339], ["Ga", 0.0024, 0.498, 0.0002], ["Ga", 0.1703, 0.8424, 0.0008], ["Ga", 0.9995, 0.9928, 0.9992], ["Ga", 0.1623, 0.3248, 0.9993], ["Ga", 0.3317, 0.6679, 0.9974], ["Ga", 0.3384, 0.1633, 0.0002], ["Ga", 0.5011, 0.5038, 0.0049], ["Ga", 0.6556, 0.8227, 0.9987], ["Ga", 0.5082, 0.9991, 0.0022], ["Ga", 0.6728, 0.3361, 0.0], ["Ga", 0.8358, 0.6682, 0.0003], ["Ga", 0.8351, 0.1647, 0.9972], ["N", 0.1674, 0.672, 0.0127], ["N", 0.3432, 0.003, 0.0143], ["N", 0.1688, 0.1594, 0.0128], ["N", 0.3293, 0.497, 0.0117], ["N", 0.4958, 0.8263, 0.0143], ["N", 0.501, 0.3344, 0.0127], ["N", 0.6686, 0.6652, 0.0145], ["N", 0.8289, 0.9923, 0.0113], ["N", 0.6746, 0.1709, 0.0133], ["N", 0.8369, 0.5026, 0.013], ["N", 0.0005, 0.8328, 0.0143], ["N", 0.0002, 0.3288, 0.0136], ["Ga", 0.1669, 0.6677, 0.0535], ["Ga", 0.3347, 0.0001, 0.0546], ["Ga", 0.1665, 0.1652, 0.0538], ["Ga", 0.331, 0.4999, 0.0539], ["Ga", 0.4991, 0.8316, 0.0543], ["Ga", 0.5002, 0.3325, 0.0545], ["Ga", 0.6684, 0.6682, 0.0549], ["Ga", 0.8323, 0.9991, 0.0529], ["Ga", 0.669, 0.1676, 0.0539], ["Ga", 0.8344, 0.5009, 0.0538], ["Ga", 0.0001, 0.8337, 0.0545], ["Ga", 0.9992, 0.332, 0.0538], ["N", 0.0, 0.5, 0.0675], ["N", 0.1667, 0.8333, 0.0675], ["N", 0.0, 0.0, 0.0675], ["N", 0.1667, 0.3333, 0.0675], ["N", 0.3333, 0.6667, 0.0675], ["N", 0.3333, 0.1667, 0.0675], ["N", 0.5, 0.5, 0.0675], ["N", 0.6667, 0.8333, 0.0675], ["N", 0.5, 0.0, 0.0675], ["N", 0.6667, 0.3333, 0.0675], ["N", 0.8333, 0.6667, 0.0675], ["N", 0.8333, 0.1667, 0.0675], ["Ga", 0.0, 0.5, 0.1083], ["Ga", 0.1667, 0.8333, 0.1083], ["Ga", 0.0, 0.0, 0.1083], ["Ga", 0.1667, 0.3333, 0.1083], ["Ga", 0.3333, 0.6667, 0.1083], ["Ga", 0.3333, 0.1667, 0.1083], ["Ga", 0.5, 0.5, 0.1083], ["Ga", 0.6667, 0.8333, 0.1083], ["Ga", 0.5, 0.0, 0.1083], ["Ga", 0.6667, 0.3333, 0.1083], ["Ga", 0.8333, 0.6667, 0.1083], ["Ga", 0.8333, 0.1667, 0.1083], ["N", 0.1667, 0.6667, 0.1217], ["N", 0.3333, 1.0, 0.1217], ["N", 0.1667, 0.1667, 0.1217], ["N", 0.3333, 0.5, 0.1217], ["N", 0.5, 0.8333, 0.1217], ["N", 0.5, 0.3333, 0.1217], ["N", 0.6667, 0.6667, 0.1217], ["N", 0.8333, 1.0, 0.1217], ["N", 0.6667, 0.1667, 0.1217], ["N", 0.8333, 0.5, 0.1217], ["N", 0.0, 0.8333, 0.1217], ["N", 1.0, 0.3333, 0.1217], ["Ga", 0.1667, 0.6667, 0.1625], ["Ga", 0.3333, 1.0, 0.1625], ["Ga", 0.1667, 0.1667, 0.1625], ["Ga", 0.3333, 0.5, 0.1625], ["Ga", 0.5, 0.8333, 0.1625], ["Ga", 0.5, 0.3333, 0.1625], ["Ga", 0.6667, 0.6667, 0.1625], ["Ga", 0.8333, 1.0, 0.1625], ["Ga", 0.6667, 0.1667, 0.1625], ["Ga", 0.8333, 0.5, 0.1625], ["Ga", 0.0, 0.8333, 0.1625], ["Ga", 1.0, 0.3333, 0.1625], ["N", 0.0, 0.5, 0.1759], ["N", 0.1667, 0.8333, 0.1759], ["N", 0.0, 0.0, 0.1759], ["N", 0.1667, 0.3333, 0.1759], ["N", 0.3333, 0.6667, 0.1759], ["N", 0.3333, 0.1667, 0.1759], ["N", 0.5, 0.5, 0.1759], ["N", 0.6667, 0.8333, 0.1759], ["N", 0.5, 0.0, 0.1759], ["N", 0.6667, 0.3333, 0.1759], ["N", 0.8333, 0.6667, 0.1759], ["N", 0.8333, 0.1667, 0.1759], ["Ga", 0.0, 0.5, 0.2167], ["Ga", 0.1667, 0.8333, 0.2167], ["Ga", 0.0, 0.0, 0.2167], ["Ga", 0.1667, 0.3333, 0.2167], ["Ga", 0.3333, 0.6667, 0.2167], ["Ga", 0.3333, 0.1667, 0.2167], ["Ga", 0.5, 0.5, 0.2167], ["Ga", 0.6667, 0.8333, 0.2167], ["Ga", 0.5, 0.0, 0.2167], ["Ga", 0.6667, 0.3333, 0.2167], ["Ga", 0.8333, 0.6667, 0.2167], ["Ga", 0.8333, 0.1667, 0.2167], ["N", 0.1667, 0.6667, 0.23], ["N", 0.3333, 1.0, 0.23], ["N", 0.1667, 0.1667, 0.23], ["N", 0.3333, 0.5, 0.23], ["N", 0.5, 0.8333, 0.23], ["N", 0.5, 0.3333, 0.23], ["N", 0.6667, 0.6667, 0.23], ["N", 0.8333, 1.0, 0.23], ["N", 0.6667, 0.1667, 0.23], ["N", 0.8333, 0.5, 0.23], ["N", 0.0, 0.8333, 0.23], ["N", 1.0, 0.3333, 0.23], ["H", 0.3333, 1.0, 0.2513], ["H", 0.1667, 0.1667, 0.2513], ["H", 0.3333, 0.5, 0.2513], ["H", 0.5, 0.8333, 0.2513], ["H", 0.6667, 0.6667, 0.2513], ["H", 0.6667, 0.1667, 0.2513], ["H", 0.8333, 0.5, 0.2513], ["H", 0.0, 0.8333, 0.2513], ["H", 1.0, 0.3333, 0.2513], ["O", 0.1217, 0.7268, 0.6747], ["O", 0.5401, 0.4855, 0.8702], ["O", 0.5084, 0.1123, 0.6195], ["Si", 0.7644, 0.5386, 0.6957], ["O", 0.5184, 0.8057, 0.8312], ["O", 0.2631, 0.1306, 0.6226], ["O", 0.7781, 0.963, 0.8035], ["O", 0.2295, 0.8394, 0.8304], ["Si", 0.3072, 0.2853, 0.8], ["O", 0.4333, 0.8174, 0.7373], ["O", 0.35, 0.9405, 0.9309], ["O", 0.566, 0.7203, 0.7675], ["Si", 0.4721, 0.4507, 0.9013], ["O", 0.0352, 0.163, 0.9146], ["Si", 0.7076, 0.2967, 0.817], ["O", 0.6459, 0.3828, 0.8337], ["O", 0.1303, 0.8515, 0.6226], ["O", 0.9646, 0.9868, 0.9572], ["O", 0.3244, 0.2923, 0.707], ["O", 0.1117, 0.7086, 0.9345], ["O", 0.9862, 0.9084, 0.8321], ["O", 0.57, 0.7258, 0.9659], ["O", 0.1234, 0.3069, 0.6224], ["O", 0.2208, 0.3492, 0.7841], ["O", 0.2208, 0.0836, 0.9199], ["Si", 0.5674, 0.4731, 0.8373], ["O", 0.2625, 0.5095, 0.6591], ["Si", 0.2398, 0.8887, 0.6773], ["O", 0.6759, 0.357, 0.9625], ["O", 0.6416, 0.7998, 0.7148], ["O", 0.8398, 0.7119, 0.9637], ["Si", 0.3511, 0.1172, 0.7572], ["O", 0.016, 0.4788, 0.9633], ["O", 0.7473, 0.8258, 0.9251], ["O", 0.3879, 0.9455, 0.6609], ["O", 0.1563, 0.8315, 0.8831], ["O", 0.6707, 0.1593, 0.6626], ["Si", 0.3097, 0.8533, 0.7372], ["Si", 0.0894, 0.3359, 0.7657], ["O", 0.4533, 0.1869, 0.7309], ["Si", 0.8947, 0.2269, 0.8534], ["O", 0.0489, 0.4565, 0.7753], ["O", 0.1593, 0.7082, 0.7397], ["Si", 0.8352, 0.0286, 0.7725], ["O", 0.9791, 0.155, 0.8401], ["O", 0.5024, 0.5962, 0.9163], ["O", 0.7906, 0.3113, 0.616], ["Si", 0.5139, 0.9854, 0.9344], ["O", 0.2053, 0.6362, 0.8661], ["Si", 0.8776, 0.8277, 0.9405], ["O", 0.5376, 0.8635, 0.9206], ["O", 0.016, 0.8344, 0.7305], ["Si", 0.8272, 0.9603, 0.6376], ["O", 0.9866, 0.9886, 0.6275], ["Si", 0.0448, 0.7283, 0.9063], ["O", 0.2931, 0.9254, 0.7095], ["O", 0.4644, 0.2011, 0.6736], ["Sn", 0.0408, 0.7762, 0.8173], ["Si", 0.0003, 0.1547, 0.9477], ["O", 0.6988, 0.9884, 0.7534], ["O", 0.1936, 0.149, 0.8171], ["Si", 0.0723, 0.0791, 0.8401], ["O", 0.7592, 0.6803, 0.6893], ["Si", 0.2566, 0.8035, 0.8623], ["O", 0.9589, 0.3397, 0.6587], ["Si", 0.9422, 0.5033, 0.7884], ["O", 0.1416, 0.1046, 0.8707], ["Si", 0.1601, 0.2488, 0.708], ["O", 0.4085, 0.1722, 0.9587], ["O", 0.5388, 0.3704, 0.9187], ["Si", 0.414, 0.6003, 0.6428], ["Si", 0.5838, 0.8311, 0.7426], ["O", 0.8408, 0.6601, 0.6239], ["Si", 0.1777, 0.1773, 0.901], ["O", 0.8671, 0.1594, 0.9594], ["O", 0.3048, 0.3381, 0.8992], ["O", 0.7081, 0.8393, 0.62], ["O", 0.8731, 0.5665, 0.7224], ["O", 0.3941, 0.705, 0.6224], ["Si", 0.5811, 0.7494, 0.9323], ["O", 0.7787, 0.38, 0.7877], ["O", 0.2917, 0.6524, 0.9602], ["Si", 0.5624, 0.2688, 0.9396], ["O", 0.9149, 0.9483, 0.7612], ["Si", 0.5069, 0.1061, 0.6534], ["O", 0.9626, 0.6507, 0.7728], ["O", 0.792, 0.9157, 0.67], ["O", 0.5556, 0.9942, 0.9665], ["O", 0.9452, 0.1931, 0.7734], ["O", 0.5316, 0.6829, 0.6674], ["Si", 0.079, 0.5143, 0.8853], ["Si", 0.1441, 0.5846, 0.944], ["Sn", 0.9788, 0.6339, 0.6446], ["O", 0.0491, 0.084, 0.7147], ["O", 0.0606, 0.5509, 0.6215], ["O", 0.9698, 0.5739, 0.891], ["O", 0.6683, 0.6281, 0.8234], ["Si", 0.0033, 0.6881, 0.7385], ["O", 0.3996, 0.2344, 0.782], ["Si", 0.1394, 0.9935, 0.6359], ["O", 0.417, 0.9187, 0.8693], ["Sn", 0.578, 0.9946, 0.8443], ["O", 0.8272, 0.4972, 0.6699], ["O", 0.9761, 0.5755, 0.8199], ["Sn", 0.6294, 0.7649, 0.8058], ["Si", 0.4622, 0.275, 0.7027], ["O", 0.1322, 0.3366, 0.7332], ["O", 0.5875, 0.1323, 0.8167], ["O", 0.9594, 0.8055, 0.9147], ["O", 0.5857, 0.1512, 0.9234], ["Si", 0.8116, 0.2392, 0.6435], ["O", 0.1759, 0.9444, 0.9687], ["O", 0.418, 0.4039, 0.8211], ["Si", 0.6765, 0.7649, 0.684], ["O", 0.6075, 0.4216, 0.705], ["O", 0.8454, 0.3009, 0.8305], ["Si", 0.1188, 0.3645, 0.6526], ["O", 0.0014, 0.3571, 0.873], ["O", 0.163, 0.9797, 0.6689], ["Si", 0.0407, 0.9845, 0.7395], ["O", 0.3415, 0.9659, 0.7627], ["O", 0.1436, 0.2654, 0.963], ["O", 0.829, 0.1084, 0.6286], ["O", 0.1873, 0.0741, 0.7556], ["O", 0.1463, 0.5084, 0.915], ["O", 0.7495, 0.1011, 0.8666], ["O", 0.1153, 0.262, 0.6774], ["Si", 0.2798, 0.0251, 0.9435], ["O", 0.4608, 0.504, 0.6255]]}, "definitions": "The barrier for holes is the channel's valence edge less the insulator's, and that for electrons is the insulator's conduction edge less the channel's. By our own rule, the glass's valence edge passes over one filled level for every 20 anions, which in oxides usually puts it 0.2 to 0.7 eV under the highest, and with nitrogen can put it further. Its conduction edge passes over up to as many empty levels that are spread over fewer than ten atoms.", "notes_on_the_results": {"why_null": "Most of this design's stacks have no gap, so charge can cross their interfaces and pin the line-up. The mean barriers are left null, as are those of each stack with no gap."}, "run_times": ["r²SCAN and HSE06 on the channel's crystal (4 atoms): 11 s on 16 vCPUs (Intel Xeon).", "melt, quench and vibrations of the glass with PET-MAD, 6 runs (117 atoms): 1,488 to 1,783 s each on 4 vCPUs (Intel Xeon).", "r²SCAN relaxation of the glass in the DFT code, 6 runs (117 atoms): 205 to 580 s each on 16 vCPUs (AMD EPYC, Intel Xeon).", "levels of the glass in the DFT code, once with HSE06 and twice with dielectric-dependent PBE0, 6 runs (117 atoms): 222 to 464 s each on 16 vCPUs (AMD EPYC).", "melt and quench of the insulator on the channel with PET-MAD, 10 runs (297 atoms): 711 to 2,022 s each on 16 vCPUs (AMD EPYC, Intel Xeon).", "r²SCAN relaxation of the stack in the DFT code, 10 runs (387 atoms): 517 to 1,446 s each on 16 vCPUs (AMD EPYC, Intel Xeon)."]}